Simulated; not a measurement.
{"formula": "C19H15FO2", "space_group": "P-1", "property": "refractive index and optical absorption", "method": {"name": "r²SCAN+rVV10 by independent particles, moved to HSE06's gap, without excitons, local fields, phonons or spin–orbit coupling", "program": "dft", "known_error": "In our tests on three crystals of molecules or rare-gas atoms the refractive index was 6 to 9% too high, partly because their relaxed cells are denser than the measured ones."}, "notes": ["Local fields, which are strong in a molecule or a molecular ion, would lower the index most along its bonds, and can halve the birefringence, though they hardly changed a carbonate's.", "The onsets rest on HSE06's gap, which is too narrow in such crystals, and leave out excitons, which lower a real edge and so take back much of that error, or reverse it. In our two tests, that gap lay 0.3 and 0.4 eV above the measured edge of absorption.", "Coordinates of k are in the reciprocal axes of the conventional cell.", "The remaining notes are on the crystal's structure and ground state.", "In a crystal of molecules, the gap in r²SCAN+rVV10 was typically 35 to 45% narrower than by G₀W₀ in our tests."], "structure": {"cell": {"a": 7.439, "b": 10.08, "c": 10.57, "alpha": 114.09, "beta": 92.22, "gamma": 102.49}, "sites": [["C", "2i", 0.0047, 0.4887, 0.2227], ["C", "2i", 0.0248, 0.2316, 0.4087], ["C", "2i", 0.0341, 0.9245, 0.7123], ["C", "2i", 0.0418, 0.894, 0.0709], ["C", "2i", 0.0535, 0.6191, 0.7217], ["C", "2i", 0.0829, 0.3516, 0.3554], ["C", "2i", 0.0874, 0.0265, 0.192], ["C", "2i", 0.1272, 0.4875, 0.8603], ["C", "2i", 0.1375, 0.1973, 0.9597], ["C", "2i", 0.1694, 0.2355, 0.5179], ["C", "2i", 0.193, 0.5703, 0.2512], ["C", "2i", 0.2102, 0.0263, 0.7408], ["C", "2i", 0.2457, 0.6921, 0.7472], ["C", "2i", 0.2615, 0.1585, 0.8648], ["C", "2i", 0.2647, 0.4337, 0.3796], ["C", "2i", 0.3108, 0.5638, 0.8862], ["C", "2i", 0.32, 0.5441, 0.3296], ["C", "2i", 0.3412, 0.0057, 0.6365], ["C", "2i", 0.371, 0.6659, 0.8276], ["H", "2i", 0.0794, 0.406, 0.9017], ["H", "2i", 0.0966, 0.7472, 0.5394], ["H", "2i", 0.1047, 0.1602, 0.563], ["H", "2i", 0.1452, 0.8663, 0.0015], ["H", "2i", 0.1788, 0.2995, 0.056], ["H", "2i", 0.217, 0.3485, 0.6021], ["H", "2i", 0.2341, 0.6531, 0.2099], ["H", "2i", 0.2893, 0.1991, 0.4724], ["H", "2i", 0.2965, 0.7699, 0.7025], ["H", "2i", 0.3697, 0.4113, 0.4364], ["H", "2i", 0.3992, 0.2314, 0.8838], ["H", "2i", 0.4105, 0.5435, 0.9493], ["H", "2i", 0.4127, 0.9205, 0.3927], ["H", "2i", 0.4646, 0.6063, 0.3514], ["H", "2i", 0.5166, 0.7237, 0.8452], ["O", "2i", 0.2912, 0.9233, 0.5106], ["O", "2i", 0.4873, 0.9119, 0.3127], ["F", "2i", 0.2613, 0.1147, 0.2162]], "relaxed_in": "r²SCAN+rVV10", "starting_structure": "a measured one from the Crystallography Open Database"}, "values": {"refractive_index_at_long_wavelengths": 1.81, "electronic_permittivity": 3.29, "refractive_index_at_589_nm": 1.88, "refractive_index_at_589_nm_by_polarisation": {"at 44° from b": 1.74, "at 19° from c": 1.84, "at 27° from a": 2.05}, "birefringence_at_long_wavelengths": 0.27, "birefringence_at_589_nm": 0.311, "abbe_number": 15, "onset_of_direct_absorption_at_1_per_μm_eV": 3.57, "onset_above_band_gap_eV": 0.01, "onset_of_direct_absorption_at_10_per_μm_eV": 4.04, "direct_absorption_at_589_nm_per_μm": 0, "efficiency_of_an_ideal_solar_cell_0.5_μm_thick_by_direct_absorption_percent": 0.9}, "ground_state": {"method": "r²SCAN+rVV10", "program": "dft", "energy_above_hull_meV_per_atom": 177, "magnetic_order": "none"}, "notes_on_the_results": {"notes": ["Every transition is moved up by 0.69 eV, which makes the least direct gap 3.57 eV, as in HSE06. That is also its band gap, to within 0.02 eV.", "The transition across r²SCAN+rVV10's least direct gap, at the zone-boundary point k = (0.5, −0.5, 0), is weak: its Kane energy 2|p|²/m is 0.25 eV, as a mean over polarisations. The first transition at that point whose mean Kane energy is 1 eV or more lies 0.89 eV higher.", "The polarisations' onsets lie close together: their spread, from where one reaches 1 per μm to where all do, is 0.04 eV.", "Up to 11 eV, the mean ε₂, smoothed by 0.1 eV, has 5 peaks, of which the lowest in energy and the most prominent are 0.63 at 3.7 eV, 6.1 at 5.0 eV, 2.7 at 5.9 eV and 1.3 at 7.3 eV.", "The remaining notes are on the crystal's structure and ground state.", "Its volume ends 7% smaller than in the measured structure from which it began. The calculation leaves out thermal and zero-point expansion."]}, "run_times": {"this_property": ["HSE06 single point with band energies (74 atoms, 12 k-points, bands at 5 k-points): 32 s on 32 vCPUs (AMD EPYC).", "r²SCAN+rVV10 single point with independent-particle optics (74 atoms, 36 k-points, 283 bands, k·p interpolation between the k-points): 74 s on 16 vCPUs (AMD EPYC).", "r²SCAN+rVV10 single point with independent-particle optics (74 atoms, 36 k-points, 1 k-point for the optics, 102 empty bands): 42 s on 16 vCPUs (AMD EPYC).", "Together these used 48 vCPU-minutes."]}}